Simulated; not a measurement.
{"formula": "IrO2", "space_group": "P4_2/mnm", "property": "dilute substitutional solute", "of": {"solute": "Ga"}, "method": {"name": "r²SCAN supercell, relaxed in a fixed cell and corrected for its strain", "program": "dft", "known_error": "In pure non-magnetic metals, plain r²SCAN missed 22 measured heats of solution by 0.13 eV on average and up to 0.5, 32 changes of volume by 0.6 Å³ and up to 3.8, with transition metals' the worst, and 18 bindings with a vacancy by 0.07 eV and up to 0.2, and all three heats at saturation were 0.3 to 0.7 eV too high; no compound was checked."}, "notes": ["One atom of Ga took the place of one of Ir or O in a supercell of 72 atoms that repeats every 9.5 Å, and the atoms were relaxed in the fixed cell. Each of two unlike sites was calculated.", "No site between the atoms was calculated. Each relaxation kept its starting symmetry, so a lower form with less would have been missed. Zero-point motion and the entropy of vibrations are left out.", "The values leave out spin–orbit coupling."], "values": {"replaces": "Ir", "heat_of_solution_from_its_element_eV": -3.29, "chemical_potential_of_the_replaced_atom_for_that_heat_from_its_element_eV": -0.65, "heat_of_solution_at_saturation_eV": 0.27, "change_of_volume_Å3_per_solute_atom": -2.1}, "structure": {"cell": {"a": 4.487, "c": 3.162}, "sites": [["Ir", "2a", 0, 0, 0], ["O", "4f", 0.3087, 0.3087, 0]], "relaxed_in": "r²SCAN", "starting_structure": "a measured one from the Crystallography Open Database"}, "ground_state": {"method": "r²SCAN", "program": "dft", "energy_above_hull_meV_per_atom": 0, "magnetic_order": "none"}, "notes_on_the_results": {"notes": ["Its heat of solution on Ir is −3.29 eV, counted from α-Ga (space group Cmce), so dissolving it gives off heat. That is for the growth of the host that favours the solute most, with a chemical potential, counted from the element at 0 K, of −0.65 eV for Ir, in equilibrium with O₂ gas at 1000 K and 1 bar. It would be 2.70 eV on O, in the growth that favours each. At saturation the heat on Ir is 0.27 eV, with chemical potentials, counted from the elements at 0 K, of −3.57 eV for Ga and −0.65 eV for Ir, in equilibrium with O₂ gas at 1000 K and 1 bar and solid Ga₂O₃ from the Materials Project. The higher that is, the less dissolves.", "Relaxing moves the nearest atoms: 6 O by 0.01 Å inwards on average. By the cell's stress and the host's bulk modulus, each atom of Ga would shrink the crystal by 2.1 Å³, or 20% of a mean atom's volume. No moment was put on the solute."]}, "run_times": {"this_property": ["Choice of a supercell: 2 s on 16 vCPUs (AMD EPYC).", "r²SCAN single point, 7 runs: from 12 s (6 atoms, 2,160 k-points) to 5.6 min (72 atoms, 180 k-points) on 16 vCPUs (AMD EPYC), summing to 13 min.", "r²SCAN relaxation in a fixed cell, 4 runs (72 atoms, 3×3×3 k-mesh): from 37 s (4 steps) to 3.2 min (15 steps) on 16 vCPUs (AMD EPYC), summing to 6.2 min.", "Together these used 5.1 vCPU-hours.", "Its runs, timed or not, include those on the perfect crystal, but not any shared ones behind its elements' energies and its competing phases."]}}